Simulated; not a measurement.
{"formula": "YCo2", "space_group": "Fd-3m", "property": "surface energy and work function", "of": {"face": "(1 1 1)", "termination": "half a plane of Co, with Y at 0.52 Å beneath it as cut"}, "method": {"name": "r²SCAN on a slab", "program": "dft", "known_error": "In our r²SCAN tests on four faces of Fe and Ni, work functions were 0.25 to 1.0 eV too low, and Fe's mean surface energy matched measurement; other magnets' are untested."}, "notes": ["The slab was started in the crystal's magnetic order, and no other was tried at the face.", "The surface stress is rough: in our test on one face of a metal, it went from 0.8 to 1.9 N/m with the mesh and the thickness.", "The moments are sizes, for each element's outermost atoms, however deep those lie. Each is within a sphere whose radius is about 0.4 of its atom's shortest bond, so a change in that bond at the face changes the value by that alone.", "The cut leaves half of one plane on each side, and a face that ends in a whole plane can have very different values.", "The cut breaks 40.4 Y–Co (2.97 Å), 13.5 Co–Co (2.54 Å) and 13.5 Y–Y (3.11 Å) bonds per nm², for the two new faces together.", "The slab is bare and stoichiometric. A learned potential (PET-OMat) chose its cut and starting positions, from which r²SCAN relaxed it. A reconstruction may have been missed, and no other thickness was tried.", "The remaining notes are on the crystal's structure and ground state.", "r²SCAN puts the magnetic metals Cr, Fe and Co too low in energy beside many of their compounds, so one that has been made can seem unstable, most of all where that element is among its competing phases.", "r²SCAN can give a metal moments that are too large, or that the real one lacks, and can choose the wrong order."], "structure": {"origin_choice": 2, "cell": {"a": 7.174}, "sites": [["Y", "8a", 0.125, 0.125, 0.125], ["Co", "16d", 0.5, 0.5, 0.5]], "relaxed_in": "r²SCAN", "starting_structure": "a measured one from the Crystallography Open Database", "slab": {"atoms": 36, "thickness_A": 12.4, "surface_cell": {"a": 5.07, "b": 8.79, "gamma": 90.0}}}, "values": {"surface_energy_J_per_m2": 1.37, "work_function_eV": 2.6, "tensile_surface_stress_averaged_over_directions_N_per_m": 3.1, "outer_atoms_move_out_from_slab_middle_A": {"Co": -0.43}, "moment_within_spheres_of_topmost_atoms_μB": {"Co": 1.91, "Y": 0.28}, "their_moment_within_spheres_in_the_crystal_μB": {"Co": 1.47, "Y": 0.33}}, "ground_state": {"method": "r²SCAN", "program": "dft", "energy_above_hull_meV_per_atom": 51, "magnetic_order": "ferromagnetic"}, "notes_on_the_results": {"notes": ["Another cut of this face gives 1.42 J/m², as the mean of its two sides."]}, "run_times": {"this_property": ["The learned potential PET-OMat, first guess at the structure, which DFT may not use (6 atoms): 10 s on 4 vCPUs (AMD EPYC).", "The learned potential PET-OMat, screening and relaxations of candidate slabs, 3 runs (at most 96 atoms): from 30 s (1 face) to 2.9 min (7 faces) on 16 vCPUs (Intel Xeon), summing to 4.5 min.", "r²SCAN relaxation in a fixed cell, 8 runs (spin-polarised, cell with vacuum): from 30 s (18 atoms, 64 k-points, 5 steps) to 7.6 min (60 atoms, 24 k-points, 6 steps) on 16 vCPUs (AMD EPYC), summing to 24 min.", "r²SCAN single point, 12 runs (spin-polarised): from 33 s (18 atoms, 121 k-points, cell with vacuum) to 7.3 min (60 atoms, 44 k-points, cell with vacuum) on 16 vCPUs (AMD EPYC), summing to 29 min.", "r²SCAN single point, 3 runs (6 atoms, spin-polarised): from 76 s (1,936 k-points) to 2.9 min (2,288 k-points) on 4 vCPUs (AMD EPYC), summing to 5.7 min.", "Together these used 16 vCPU-hours.", "These runs were for 8 cuts of its faces together."]}}